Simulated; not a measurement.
{"material": "amorphous In₅₅Zn₂₄Sn₂₁ oxide", "nominal_atomic_percent": {"In": 22.13, "O": 59.76, "Sn": 8.45, "Zn": 9.66}, "how_its_cells_were_made": "The learned potential PET-MAD-S 1.6 cooled 6 melts of about 99 atoms (starting temperature 3300 to 4200 K) at 73 to 93 K/ps, with its pressure corrected to DFT's, to 45% of their starting temperature, and then to 300 K in a few ps. VASP, in r²SCAN+rVV10 without spin, then relaxed each glass's atoms and volume at 0 K. Springs kept the hot anions from pairing. So fast a quench leaves more disorder than a real glass has, and the composition may really crystallise or unmix.", "cell": "Number 6 of 6. One cell's values scatter about the glass's.", "atoms_in_the_cell": {"In": 22, "O": 59, "Sn": 8, "Zn": 10}, "structure": {"method": "A learned potential's quench, last relaxed in r²SCAN+rVV10 by our DFT code.", "cubic_cell_side_angstrom": 10.774, "positions_angstrom": {"In": [[4.62, 6.92, 6.24], [2.31, 1.74, 3.86], [7.11, 9.99, 0.84], [1.08, 6.27, 10.77], [2.51, 4.3, 6.21], [8.88, 9.63, 8.11], [8.55, 1.65, 5.82], [7.15, 4.46, 4.73], [1.17, 9.26, 1.85], [8.26, 7.06, 6.39], [10.2, 4.0, 8.52], [6.13, 7.94, 8.82], [9.46, 7.19, 3.2], [9.51, 4.2, 1.7], [10.3, 4.24, 5.19], [7.11, 1.41, 8.98], [1.1, 1.41, 7.52], [4.34, 4.7, 3.36], [9.95, 1.13, 0.13], [1.27, 9.36, 9.34], [0.35, 9.57, 5.65], [4.02, 10.5, 10.09]], "O": [[8.8, 5.67, 4.9], [8.02, 8.31, 1.51], [1.27, 3.32, 4.69], [7.75, 8.04, 4.3], [2.81, 8.97, 0.2], [6.05, 0.94, 1.46], [4.39, 8.46, 7.69], [10.05, 8.09, 6.73], [4.5, 6.85, 10.1], [2.74, 10.59, 8.41], [3.09, 1.33, 0.38], [8.78, 0.6, 1.94], [0.34, 10.22, 0.19], [7.86, 0.52, 7.35], [1.04, 7.38, 9.07], [8.21, 3.15, 9.09], [0.44, 2.29, 9.53], [6.94, 0.7, 4.39], [4.15, 0.83, 3.75], [10.63, 5.27, 3.14], [3.92, 3.26, 5.0], [6.79, 2.95, 6.13], [3.4, 5.71, 7.54], [2.93, 8.53, 2.81], [8.75, 2.94, 3.97], [4.75, 4.08, 0.3], [2.46, 6.21, 1.52], [8.37, 0.12, 10.03], [5.32, 3.9, 8.38], [8.33, 8.04, 9.34], [0.09, 2.65, 1.36], [9.7, 0.12, 5.03], [8.22, 5.86, 1.93], [1.98, 0.32, 5.78], [2.7, 3.39, 2.27], [2.11, 4.5, 10.03], [7.74, 3.25, 1.19], [2.58, 2.82, 7.69], [5.99, 3.22, 3.39], [7.25, 8.79, 6.99], [0.62, 5.11, 6.86], [0.06, 10.38, 7.88], [10.01, 5.2, 10.48], [1.16, 0.35, 2.84], [10.19, 2.66, 6.78], [5.29, 6.14, 2.1], [2.1, 8.33, 6.11], [6.36, 6.33, 7.43], [0.31, 8.4, 3.77], [8.81, 5.3, 7.59], [4.8, 0.78, 6.66], [7.13, 5.83, 10.16], [5.59, 5.82, 4.75], [4.8, 9.02, 5.11], [10.54, 7.51, 1.12], [5.17, 1.43, 9.51], [5.85, 9.58, 10.0], [2.77, 5.77, 4.5], [5.4, 8.86, 1.93]], "Sn": [[3.99, 5.04, 9.41], [3.97, 7.53, 1.21], [3.55, 9.9, 6.56], [5.34, 1.84, 5.04], [7.38, 1.89, 2.63], [7.13, 4.73, 8.46], [8.74, 6.94, 0.17], [1.86, 2.84, 0.4]], "Zn": [[10.13, 0.54, 3.27], [1.68, 4.92, 2.98], [6.81, 9.56, 5.24], [4.38, 9.79, 3.3], [6.45, 4.85, 0.97], [4.31, 2.18, 7.96], [4.91, 2.22, 0.59], [0.9, 6.98, 7.21], [2.12, 7.56, 4.26], [6.58, 7.48, 2.85]]}}, "density": {"method": "The volume that VASP's r²SCAN+rVV10 gave after the learned potential's quench.", "known_error": "It was 4% from the measured density (root mean square) in 45 oxide glasses and dense films.", "g_per_cm3": 6.74}, "thermal_conductivity": {"method": "Calculated by the harmonic theory of Allen and Feldman, in r²SCAN+rVV10 without spin, by our plane-wave PAW DFT code. That relaxed the cell's atoms again at its volume, to 0.003 eV/Å, and found its force constants by perturbation theory, at 500 eV and Γ. They were interpolated to 4×4×4 wavevectors, with the long-ranged forces of the Born charges. A mode's diffusivity sums its couplings to the others by the heat flux, and we gave that sum's delta function a Gaussian's standard deviation of 1 meV, which is four spacings of the lower half of the modes. The modes have Bose–Einstein statistics, and the structure is frozen at every temperature. Anharmonicity, the long free paths of sound waves, any electrons' heat and a film's interfaces are left out.", "known_error": "It usually reads low, and it failed its check on films. For about 55 bulk oxide glasses at room temperature, it gave a median 0.8 of the measured value, and 0.65 to 1.1 for eight in ten. About a quarter of those were measured as diffusivities, which we multiplied by our own heat capacities. For 19 oxide and nitride films the median was 0.8 too, but that range was 0.5 to 1.6, and it predicted the changes between one laboratory's films no better than assuming none. In–Zn and In–Ga–Zn oxides read 0.45 to 0.75, and no oxide of Hf or Zr could be checked. Other temperatures are nearly unchecked, and the cold values can be much lower still, as Si₃N₄'s was at 100 K.", "cautions": ["Some of these results are doubtful; see the notes after them."], "at_300_k_w_per_m_k": 0.792, "along_x_y_and_z_at_300_k_w_per_m_k": [0.853, 0.792, 0.732], "by_temperature_w_per_m_k": {"100 K": 0.455, "150 K": 0.591, "200 K": 0.684, "250 K": 0.748, "300 K": 0.792, "400 K": 0.845, "500 K": 0.874, "600 K": 0.89}, "notes_on_the_results": {"cautions": ["In this cell, the Bragg reflections are near or over our limit for a glass, so there may be some crystalline order."]}}, "dielectric_response": {"method": "Perturbation theory in r²SCAN+rVV10 by our DFT code, on a shifted 2×2×2 mesh, with the ions' part from the harmonic modes at Γ. One soft mode can dominate that part in a cell.", "known_error": "These weren't themselves checked against measurements. In 356 oxide cells both constants were a median 2% above those of a method in VASP, whose static constant erred by about 25% against measured oxides. That one was 1.6 to 1.8 times too high for five of nine films with much La or Zr, and only 0.4 to 0.6 of the four highest measured constants, those of Nb₂O₅, SrTa₂O₆, LaLuO₃ and a bismuth borate.", "electronic_dielectric_constant": 4.53, "static_dielectric_constant": 16.6, "mean_born_charges_e": {"In": 3.31, "O": -2.14, "Sn": 3.98, "Zn": 2.16}}, "run_times": ["r²SCAN+rVV10 relaxation, perturbation theory with a field and Allen–Feldman sums in our DFT code (99 atoms): 714 s on 16 vCPUs (AMD EPYC)."]}